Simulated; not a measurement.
{"series": "MoF3* → MoF2* + F*, on the clean faces of conductors", "what_changes": "the face", "about": "These values are gathered from the members' own records, and the series may have further members that aren't given here. A pair of members is compared in the methods that have both. The methods disagree on it if two put it in opposite orders, each by more than any stated margin, and it's otherwise too close to tell if one is within that margin. Signs are counted likewise. A percentage is null where the mean size is within the margin. Agreement between methods doesn't show that they're right.", "quantities": [{"quantity": "the reaction's energy, in eV", "methods_and_checks": ["Plane-wave PAW DFT. rev-vdW-DF2 made the structures and vibrations, from starts that learned potentials proposed, and r²SCAN+rVV10, optB88-vdW and RPBE are single points on those structures. optB88-vdW is close kin to rev-vdW-DF2, so their agreement shows little, and RPBE has no dispersion, so it binds large fragments too weakly. A star marks what is adsorbed. Each fragment is alone in its cell on a clean face, where a film that grows is crowded and rough. Energies are electronic, with no zero-point energy unless they say so. Against 9 binding energies of H, O and small molecules on Ru, Rh and Ir, derived from measurements, the mean absolute error was 0.33 eV (29% of the mean size) in rev-vdW-DF2, 0.49 (43%) in r²SCAN+rVV10, 0.33 (29%) in optB88-vdW and 0.29 (25%) in RPBE. In rev-vdW-DF2, all of them were too strong. RPBE's error is mostly that of NH₃ and two alkanes, which it binds too weakly or not at all. In rev-vdW-DF2, 7 differences between them of over 0.2 eV (0.61 on average) were 25% off, and 100% had the right sign. So rev-vdW-DF2 missed our pass mark (0.2 eV and 25%, with differences under 50% off and 85% right in sign). Trends between faces are barely tested. No measured case had a halogen, a precursor or a large ligand, or was on Mo or a compound. In all 26 whole reactions that were checked against tabulated enthalpies (of metal halides, carbonyls and RuO₄), all four methods put the way from the gaseous precursor to the film too far uphill, by a mean 1.6 to 1.9 eV a molecule (47% to 57% of the mean size). Their spread doesn't show this error, and how it's shared among the steps is unknown."], "members": [{"member": "Mo(110)", "rev-vdW-DF2": -0.44, "r²SCAN+rVV10": -0.51, "optB88-vdW": -0.47, "RPBE": -0.25}, {"member": "Mo(111)", "rev-vdW-DF2": 0.0, "r²SCAN+rVV10": 0.08, "optB88-vdW": -0.01, "RPBE": -0.1}, {"member": "Mo(321)", "rev-vdW-DF2": -0.69, "r²SCAN+rVV10": -0.73, "optB88-vdW": -0.69, "RPBE": -0.75}, {"member": "Mo₃Si(110)", "rev-vdW-DF2": -0.08, "r²SCAN+rVV10": 0.05, "optB88-vdW": -0.08, "RPBE": -0.26}, {"member": "Mo₅Si₃(110)", "rev-vdW-DF2": -0.34, "r²SCAN+rVV10": -0.32, "optB88-vdW": -0.32, "RPBE": -0.53}, {"member": "hexagonal MoSi₂(10-11)", "note": "MoF3* moves an atom of the slab by 0.76 Å, so it doesn't simply lie on the face as that was cut. MoF3* is 0.59 eV higher in rev-vdW-DF2 in the lowest pose found with no bond past the usual limit.", "rev-vdW-DF2": -0.39, "r²SCAN+rVV10": -0.37, "optB88-vdW": -0.31, "RPBE": -0.46}, {"member": "tetragonal MoSi₂(110)", "rev-vdW-DF2": 0.12, "r²SCAN+rVV10": 0.26, "optB88-vdW": 0.11, "RPBE": 0.19}, {"member": "tetragonal MoSi₂(112)", "note": "MoF2* moves distant atoms of the slab by up to 0.54 Å, so its energy may include a change of the face itself.", "rev-vdW-DF2": -0.35, "r²SCAN+rVV10": -0.31, "optB88-vdW": -0.5, "RPBE": -0.39}, {"member": "β-Mo₂N(001)", "rev-vdW-DF2": 0.01, "r²SCAN+rVV10": 0.06, "optB88-vdW": -0.08, "RPBE": 0.0}], "agreement": {"margin": 0.05, "all methods but RPBE": {"on_each_member's_sign": {"agree": 6, "disagree": 1, "too_close_to_tell": 2}, "on_each_pair's_order": {"agree": 28, "disagree": 1, "too_close_to_tell": 7}}, "all methods": {"on_each_member's_sign": {"agree": 6, "disagree": 2, "too_close_to_tell": 1}, "on_each_pair's_order": {"agree": 26, "disagree": 6, "too_close_to_tell": 4}}, "r²SCAN+rVV10 against rev-vdW-DF2": {"on_each_member's_sign": {"agree": 6, "disagree": 0, "too_close_to_tell": 3}, "on_each_pair's_order": {"agree": 29, "disagree": 0, "too_close_to_tell": 7}, "mean_difference": 0.0411, "mean_absolute_difference_as_percent_of_the_mean_size": 24.4, "mean_absolute_difference_in_changes_between_members_as_percent_of_their_mean_size": 26.6}, "optB88-vdW against rev-vdW-DF2": {"on_each_member's_sign": {"agree": 7, "disagree": 0, "too_close_to_tell": 2}, "on_each_pair's_order": {"agree": 29, "disagree": 0, "too_close_to_tell": 7}, "mean_difference": -0.0211, "mean_absolute_difference_as_percent_of_the_mean_size": 16.1, "mean_absolute_difference_in_changes_between_members_as_percent_of_their_mean_size": 23.4}, "RPBE against rev-vdW-DF2": {"on_each_member's_sign": {"agree": 7, "disagree": 0, "too_close_to_tell": 2}, "on_each_pair's_order": {"agree": 28, "disagree": 2, "too_close_to_tell": 6}, "mean_difference": -0.0433, "mean_absolute_difference_as_percent_of_the_mean_size": 37.6, "mean_absolute_difference_in_changes_between_members_as_percent_of_their_mean_size": 44.0}}}, {"quantity": "the barrier, as the rise from the reactants to the highest of them, the top and the products, in eV", "methods_and_checks": ["Plane-wave PAW DFT. rev-vdW-DF2 made the structures and vibrations, from starts that learned potentials proposed, and r²SCAN+rVV10, optB88-vdW and RPBE are single points on those structures. optB88-vdW is close kin to rev-vdW-DF2, so their agreement shows little, and RPBE has no dispersion, so it binds large fragments too weakly. A star marks what is adsorbed. Each fragment is alone in its cell on a clean face, where a film that grows is crowded and rough. Energies are electronic, with no zero-point energy unless they say so. Against 15 barriers of small molecules on Ru, Rh, Ir and NiAl, derived from measurements (three are those of functionals that match molecular beams, one of them RPBE), the mean absolute error was 0.41 eV (46% of the mean size) in rev-vdW-DF2, 0.50 (55%) in r²SCAN+rVV10, 0.35 (39%) in optB88-vdW and 0.16 (18%) in RPBE. On average rev-vdW-DF2 put the 7 from the gas 0.56 eV (77%) too low, the 5 splittings on the surface 0.29 eV (31%) too low and the 3 recombinations 0.28 eV (22%) too high. In rev-vdW-DF2, 29 differences between them of over 0.2 eV (0.87 on average) were 58% off, and 86% had the right sign. So rev-vdW-DF2 missed our pass mark (0.2 eV and 25%, with differences under 50% off and 85% right in sign). RPBE met it. Trends between faces are barely tested. No measured case had a halogen, a precursor or a large ligand, or was on Mo or a silicide. In all 26 whole reactions that were checked against tabulated enthalpies (of metal halides, carbonyls and RuO₄), all four methods put the way from the gaseous precursor to the film too far uphill, by a mean 1.6 to 1.9 eV a molecule (47% to 57% of the mean size). Their spread doesn't show this error, and how it's shared among the steps is unknown."], "members": [{"member": "Mo(110)", "rev-vdW-DF2": 0.35, "r²SCAN+rVV10": 0.34, "optB88-vdW": 0.33, "RPBE": 0.53}, {"member": "Mo(111)", "rev-vdW-DF2": 0.18, "r²SCAN+rVV10": 0.24, "optB88-vdW": 0.17, "RPBE": 0.1}, {"member": "Mo(321)", "rev-vdW-DF2": 0.1, "r²SCAN+rVV10": 0.13, "optB88-vdW": 0.1, "RPBE": 0.01}, {"member": "Mo₃Si(110)", "note": "Further bonds part past its top.", "rev-vdW-DF2": 0.08, "r²SCAN+rVV10": 0.09, "optB88-vdW": 0.1, "RPBE": 0.0}, {"member": "Mo₅Si₃(110)", "rev-vdW-DF2": 0.21, "r²SCAN+rVV10": 0.19, "optB88-vdW": 0.19, "RPBE": 0.17}, {"member": "hexagonal MoSi₂(10-11)", "note": "The Mo–F distance is already 2.60 Å in the minimum before this saddle, as such a bond is stretched in the reactant too. MoF3* moves an atom of the slab by 0.76 Å, so it doesn't simply lie on the face as that was cut. MoF3* is 0.59 eV higher in rev-vdW-DF2 in the lowest pose found with no bond past the usual limit. On a rigid slab the saddle has no imaginary mode, so its lowest one is left out of the rates. ", "rev-vdW-DF2": 0.17, "r²SCAN+rVV10": 0.24, "optB88-vdW": 0.24, "RPBE": 0.12}, {"member": "tetragonal MoSi₂(110)", "rev-vdW-DF2": 0.72, "r²SCAN+rVV10": 0.88, "optB88-vdW": 0.72, "RPBE": 0.74}, {"member": "tetragonal MoSi₂(112)", "note": "Further bonds part past its top. MoF2* moves distant atoms of the slab by up to 0.54 Å, so its energy may include a change of the face itself.", "rev-vdW-DF2": 0.06, "r²SCAN+rVV10": 0.1, "optB88-vdW": 0.04, "RPBE": 0.02}, {"member": "β-Mo₂N(001)", "rev-vdW-DF2": 0.5, "r²SCAN+rVV10": 0.56, "optB88-vdW": 0.4, "RPBE": 0.54}], "agreement": {"margin": 0.05, "all methods but RPBE": {"on_each_member's_sign": {"agree": 8, "disagree": 0, "too_close_to_tell": 1}, "on_each_pair's_order": {"agree": 30, "disagree": 0, "too_close_to_tell": 6}}, "all methods": {"on_each_member's_sign": {"agree": 6, "disagree": 0, "too_close_to_tell": 3}, "on_each_pair's_order": {"agree": 29, "disagree": 0, "too_close_to_tell": 7}}, "r²SCAN+rVV10 against rev-vdW-DF2": {"on_each_member's_sign": {"agree": 9, "disagree": 0}, "on_each_pair's_order": {"agree": 30, "disagree": 0, "too_close_to_tell": 6}, "mean_difference": 0.0444, "mean_absolute_difference_as_percent_of_the_mean_size": 19.4, "mean_absolute_difference_in_changes_between_members_as_percent_of_their_mean_size": 24.5}, "optB88-vdW against rev-vdW-DF2": {"on_each_member's_sign": {"agree": 8, "disagree": 0, "too_close_to_tell": 1}, "on_each_pair's_order": {"agree": 30, "disagree": 0, "too_close_to_tell": 6}, "mean_difference": -0.00889, "mean_absolute_difference_as_percent_of_the_mean_size": 11.0, "mean_absolute_difference_in_changes_between_members_as_percent_of_their_mean_size": 19.4}, "RPBE against rev-vdW-DF2": {"on_each_member's_sign": {"agree": 6, "disagree": 0, "too_close_to_tell": 3}, "on_each_pair's_order": {"agree": 29, "disagree": 0, "too_close_to_tell": 7}, "mean_difference": -0.0156, "mean_absolute_difference_as_percent_of_the_mean_size": 26.2, "mean_absolute_difference_in_changes_between_members_as_percent_of_their_mean_size": 37.2}}}]}